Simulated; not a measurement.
{"formula": "Ca2V2O7", "space_group": "C2/m", "property": "point defect", "of": {"defect": "N on O's site", "site": ["O", "2c", 0, 0, 0.5]}, "method": {"name": "r²SCAN supercell at one k-point, searched from several starting structures in PBEsol, relaxed in VASP, given its energies by single points in our DFT code, corrected for its size, and set against HSE06's band edges", "program": "VASP 6.6.1 for the supercells' structures, with our DFT code for their energies, our DFT code for the band edges and the permittivity, and pydefect 0.10.1 for the correction", "known_error": "Twenty-four acceptors' levels were 0.26 eV from measured ones on average, and mostly too deep; formation energies were 0.5 eV off for Schottky and Frenkel pairs, nearly all in halides, and a like calculation of neutral oxygen vacancies was 0.8 eV off. All those tests but the oxygen vacancies' had VASP's energies for the supercells, and not our DFT code's. The cells weren't relaxed again in our DFT code, which would usually change the energies only slightly."}, "notes": ["The remaining notes are on the crystal's structure and ground state.", "In our tests on thirteen oxides of pentavalent V, the gap in r²SCAN was from 13% narrower than the measured one to 30% wider, and more often wider."], "caution": "Some of these results are doubtful; see the notes after them.", "values": {"host_band_gap_eV": 4.78, "stable_charges": null, "transition_levels": [{"charges": "+3/+2", "above_valence_band_eV": null, "below_conduction_band_eV": null}, {"charges": "+2/+1", "above_valence_band_eV": null, "below_conduction_band_eV": null}, {"charges": "+1/-1", "above_valence_band_eV": null, "below_conduction_band_eV": null}], "formation_energy_with_fermi_level_at_valence_band_top_eV": {"+3": null, "+2": null, "+1": null, "-1": 5.1}, "formation_energy_with_fermi_level_in_mid_gap_eV": null, "growth_for_these_energies": {"favours_the_defect": "most", "chemical_potentials_from_elements_at_0_K_eV": {"N": -1.03, "O": -2.94}, "in_equilibrium_with": ["N₂ gas at 1000 K and 1 bar", "solid CaVO₃ from the Materials Project"]}, "unpaired_electrons": {"+3": null, "+2": null, "+1": 0, "-1": 0}}, "structure": {"cell": {"a": 7.221, "b": 9.262, "c": 4.951, "beta": 102.31}, "sites": [["Ca", "4g", 0, 0.3054, 0], ["V", "4i", 0.225, 0, 0.4105], ["O", "2c", 0, 0, 0.5], ["O", "4i", 0.3864, 0, 0.7123], ["O", "8j", 0.2408, 0.1503, 0.2227]], "relaxed_in": "r²SCAN", "starting_structure": "a calculated one from the Alexandria database"}, "ground_state": {"method": "r²SCAN", "program": "our DFT code", "energy_above_hull_meV_per_atom": 0, "magnetic_order": "none"}, "notes_on_the_results": {"notes": ["Charges from +3 to −1 were calculated, in a supercell of 66 atoms whose images lie 9.9 Å apart. There, at one mean-value k-point, away from Γ, VASP relaxed 20 defect structures with PBEsol, and then, with r²SCAN, the best at each charge that the defect held. A relaxation stops, often at its first step in the second functional, once it is predicted to gain under 4 meV more in the first or 8 meV in the second, and that gain is counted. One that runs out of steps may have up to 50 meV left. The size correction (after Kumagai and Oba) uses a static permittivity of 8.1 to 10.2 by axis. Of three sites it is on the one that is lowest at a charge of −1, by 0.75 and 0.79 eV in PBEsol. Its other charges were started only there, and on another site its levels may differ.", "Aligned by the mean electrostatic potential, HSE06's valence-band top lies 0.68 eV below r²SCAN's, and its conduction-band bottom 0.53 eV above r²SCAN's, whose gap is 3.57 eV with the supercell's settings. Unless it is said below, a deep level stays put while those edges move, so its depth changes by that edge's shift.", "The formation energies and levels are from single points in our DFT code with r²SCAN, at the same k-point, on the structures that VASP relaxed: the perfect cell's and the defect's at charges of +3, +2, +1, 0 and −1, and also as the trapped hole distorts it. The elements' energies are our DFT code's too, as the chemical potentials are. The structures, the spins, the orbitals that decide which states count and the relaxation that follows a capture are VASP's. So are r²SCAN's own gap and band edges above, and the energy by which the perfect crystal traps a carrier, which therefore compares only roughly with the energies here.", "At a charge of −1, it has 2 V at 1.76 Å, where O had 2 V at 1.77 Å. At a charge of +2, with one unpaired electron and 62% of the atoms' spin on one N, it has 1 O at 1.34 Å and 1 V at 1.90 Å, where O had 2 V at 1.77 Å (of which 1 V is now 3.66 Å away), and lies 1.3 Å off the site, and one V atom has moved 0.9 Å away from the defect's site. At a charge of +3, it has 1 O at 1.23 Å and 1 V at 1.96 Å, where O had 2 V at 1.77 Å (of which 1 V is now 3.61 Å away), and lies 1.2 Å off the site, and 2 V atoms have moved 0.7 to 0.8 Å away from the defect's site.", "At a charge of +1 it or the atoms near it can rearrange, but the best such structure that was found misses being stable by 0.47 eV where it comes nearest: it has 1 O at 1.41 Å and 2 V at 1.86 to 1.94 Å, where O had 2 V at 1.77 Å, and lies 0.8 Å off the site, and 3 O atoms have moved 0.6 to 0.7 Å towards the defect's site.", "The following capture's numbers are only for information, and aren't settled, since one of its two states is never stable. At a charge of 0 the defect can capture an electron from the conduction-band bottom, which frees 2.54 eV. The atoms then move, by 1.7 amu^½ Å in mass-weighted distance, and give 0.85 eV to phonons, so the emission peaks at 1.70 eV. Of that relaxation, 0.34 eV is the correction for the cell's size, mostly for the ions' polarisation beyond it. The motion and its forces are only those within the cell. By the forces that set off that motion, the phonons' mean energy is 73 meV, and so the Huang–Rhys factor is 12. That makes the band 0.59 eV wide at half its height in the cold, and 0.62 eV at 300 K. The two states' parabolas cross 0.85 eV up, which is the classical barrier to capture without light. Any error in HSE06's gap passes into these energies. This capture is at the level (0/−1), 2.23 eV above the valence-band top and 2.54 eV below the conduction-band bottom. That isn't among the levels above, since the state at a charge of 0 misses being stable by 0.06 eV where it comes nearest. In that state the hole traps itself. 45% of its orbital is on one N, with 32% in all on two O nearby. The N's 2 bonds to V, of 1.76 Å, lengthen by 0.05 Å. Farther out, two O at 2.81 Å move most, by 0.13 Å inwards.", "The closed shell at a charge of +1 came out unstable beside a stable open one, from whose structure it wasn't started. So a lower form or spin of it may have been missed, and its energy and levels aren't settled. That charge may be the lowest in mid-gap, so the energy there isn't settled.", "These numbers aren't settled, and are only for information. With the Fermi level at the valence-band top, the formation energy came out at 0.98 eV at a charge of +1.", "With the Fermi level at the valence-band top, the formation energy is 2.86 eV at a charge of 0. By these runs that charge is never stable.", "N₂ and O₂ are taken as no richer than at 1000 K and 1 bar, and all else is at 0 K. With the Fermi level near enough to the valence-band top its energy may be below zero, and if so it would form until it had pushed the Fermi level back.", "By this method, the last hole at a charge of +3 is bound hardly more deeply, if at all, than one that traps itself in the perfect crystal, which gains 0.69 eV with its self-interaction avoided. So it may belong or pass to the host, and that charge may not be stable. Only the nearest neighbours are listed, so longer bonds may be left out. In such a compound of V, HSE06's gap may be too wide as well as too narrow, and the levels' depths err with it. The edges' error also passes into the formation energies of charged states, and of those with a shallow or localised carrier.", "At one or more charges, the potentials at the distant atoms, on which the correction for the supercell's size is aligned, disagree among themselves. So that correction is unusually uncertain there, and the values that it's likeliest to spoil aren't given.", "With two or more holes, this defect may have a lower structure than the search found, since the atoms around it can then bond or move in more ways than were tried. So the values that this is likeliest to change aren't given, and the others are for the structures that were found."]}, "run_times": {"this_property": ["Our DFT code, r²SCAN single point (11 atoms, 60 k-points): 8 s on 4 vCPUs (AMD EPYC).", "Our DFT code, HSE06 single point with band energies (11 atoms, 36 k-points, bands at 4 k-points): 43 s on 16 vCPUs (AMD EPYC).", "Our DFT code, r²SCAN single point with band energies (11 atoms, 135 k-points, bands at 4 k-points): 10 s on 4 vCPUs (AMD EPYC).", "Our DFT code, r²SCAN DFPT Γ-point phonons, permittivity and Born charges with their ground state (11 atoms, 60 k-points, further k-points of its own for the field's response): 19 s on 16 vCPUs (AMD EPYC).", "pydefect, finite-size charge corrections, 29 runs: 2 to 4 s each on 4 vCPUs, summing to 76 s.", "Our DFT code, r²SCAN single point, 7 runs (66 atoms, 1 k-point): from 36 s (charged cell) to 82 s (spin-polarised, charged cell) on 4 vCPUs (Intel Xeon), summing to 5.9 min.", "Our DFT code, r²SCAN single point with band energies (11 atoms, 135 k-points, bands at 16 k-points): 15 s on 4 vCPUs (Intel Xeon).", "Its runs, timed or not, include those on the perfect crystal, and any on an element, but not those behind its hull of competing phases."]}}